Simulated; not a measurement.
{"formula": "Rb2NpSnSe4", "space_group": "P2/m", "property": "magnetic ordering temperature, exchange couplings and magnons", "method": {"name": "r²SCAN+rVV10 fit to collinear orders' energies, with a classical Monte Carlo", "program": "The DFT code and UppASD 6.0.2", "known_error": "Our tests had too few crystals with such spins to give its error."}, "notes": ["The couplings are from the energies of collinear orders, with the relaxed crystal held. 16 runs were made, in cells of up to 32 atoms. The k-meshes have 20 to 48 points.", "The Curie–Weiss temperature is much rougher than an ordering temperature, and can have the wrong sign where couplings compete.", "With the same couplings, quantum spins S would have mean-field and Curie–Weiss temperatures (S + 1)/S times as large as these classical ones.", "The remaining notes are on the crystal's structure and ground state.", "A partly filled 5f shell has several states in r²SCAN, and a calculation can end in one that is up to 0.1 eV per atom above the lowest, with another gap and another ranking of the magnetic orders.", "The ground state's moments on neptunium are the spins alone, without the orbital moments that spin–orbit coupling brings. The real moments on neptunium, and their order, may be quite different, or they may vanish.", "r²SCAN puts the filled 5f levels of neptunium too high and the empty ones too low, so the real gap may be much wider than r²SCAN's.", "r²SCAN+rVV10 can choose the wrong magnetic order, or give one to a crystal that really has none."], "caution": "Some of these results are doubtful; see the notes after them.", "values": {"neel_temperature_K": null}, "structure": {"cell": {"a": 7.55, "b": 4.288, "c": 8.127, "beta": 107.08}, "sites": [["Rb", "1a", 0, 0, 0], ["Rb", "1e", 0.5, 0.5, 0], ["Np", "1f", 0, 0.5, 0.5], ["Sn", "1g", 0.5, 0, 0.5], ["Se", "2m", 0.2209, 0, 0.6959], ["Se", "2n", 0.2488, 0.5, 0.3031]], "relaxed_in": "r²SCAN+rVV10", "starting_structure": "a calculated one from the Alexandria database"}, "ground_state": {"method": "r²SCAN+rVV10", "program": "dft", "energy_above_hull_meV_per_atom": 23, "magnetic_order": "antiferromagnetic"}, "notes_on_the_results": {"notes": ["Because of the f moments of Np, none of the figures below is given as a value.", "They are fitted to E = −Σ J e·e over pairs of unit vectors, so a positive J favours parallel spins. There are 5 couplings, out to 8.7 Å, which take in those of longer bonds. Of the couplings, 1 is too small to tell from none, and taken as none. The fit misses the energies by 0.11 meV per spin, where those energies span 13 meV per spin. The spins are Np 3.0 μB, by the orders' net moments. Spin–orbit coupling is left out, and the functional describes the f moments of Np badly, so what follows may be far from the truth.", "The chief couplings in meV, each with the first atom's number of such neighbours and how their spins lie: Np–Np +4.74 (2 at 4.29 Å, parallel), −1.78 (2 at 7.55 Å, opposed), −0.16 (2 at 8.58 Å, parallel), −0.38 (4 at 8.68 Å, opposed).", "All of one atom's couplings add up to: Np +14.2 meV. In such a sum each counts as positive where it favours this order. In the model, parallel spins lie 5.1 meV per spin above this order, with the structure held.", "In the model this order is stable against every small turn, so no spiral, canting or other order lies lower.", "In a classical Monte Carlo (UppASD) it orders at 23 K, against 55 K in mean field. In one direction its order has next to no stiffness, since its layers or chains are hardly coupled or since couplings cancel, and a lone layer or chain of such spins never quite orders. So the Monte Carlo's figure is only an estimate: the temperature at which the order spreads across the finite sample that was simulated, or across one of its layers. Whether and where the real crystal orders would depend on its anisotropy and on quantum fluctuations, which are left out. The Curie–Weiss temperature is +16 K for these classical spins.", "Magnons, by UppASD's linear spin-wave theory without anisotropy: their band is 16 meV wide, and long waves travel at 3.9 km/s in the fastest direction. The long waves' speed in the slowest direction couldn't be settled."]}, "run_times": {"this_property": ["r²SCAN+rVV10 single point, 16 runs (spin-polarised): from 64 s (16 atoms, 40 k-points) to 4.2 min (32 atoms, 24 k-points) on 16 vCPUs (Intel Xeon), summing to 33 min.", "UppASD, classical Heisenberg Monte Carlo temperature scan with the model's ground state and spin waves (2 spins and 10 couplings per cell, supercells of some thousands of spins): 15 s on 16 vCPUs (Intel Xeon).", "Together these used 8.9 vCPU-hours."]}}